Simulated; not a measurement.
{"formula": "BaFe2IrO6(O2)", "space_group": "P-1", "property": "surface energy and work function", "of": {"face": "(0 0 1)", "terminations": ["O, with FeO at 0.11 Å beneath it as cut", "O, with Ba at 0.44 Å beneath it as cut"]}, "method": {"name": "r²SCAN on a slab", "program": "dft", "known_error": "In our r²SCAN tests on four faces of Fe and Ni, work functions were 0.25 to 1.0 eV too low, and Fe's mean surface energy matched measurement; other magnets' are untested."}, "notes": ["The slab was started in the crystal's magnetic order, and no other was tried at the face.", "The surface stress is rough: in our test on one face of a metal, it went from 0.8 to 1.9 N/m with the mesh and the thickness.", "The moments are sizes, for each element's outermost atoms, however deep those lie. Each is within a sphere whose radius is about 0.4 of its atom's shortest bond, so a change in that bond at the face changes the value by that alone.", "The cut breaks 9.9 Ba–O (2.61 to 2.74 Å) and 5.0 Fe–O (1.97 Å) bonds per nm², for the two new faces together.", "The slab's two sides differ, so its energy and stress are their means, and any pair of numbers is in the order of the terminations.", "The slab's atoms weren't shaken in DFT, so any distortion that orders the orbitals at the face may have been missed. In our tests with a U on six faces whose ions have a choice of orbitals, shaking lowered two surface energies, by 12 and 23%.", "The slab is bare and stoichiometric. A learned potential (PET-OMat) chose its cut and starting positions, from which r²SCAN relaxed it, with its middle held. A reconstruction may have been missed, and no other thickness was tried.", "The values leave out spin–orbit coupling.", "The remaining notes are on the crystal's structure and ground state.", "Without a U, r²SCAN can turn an insulating oxide or halide with moments into a metal.", "The magnetic orders were compared without spin–orbit coupling, which is strong on Ir, and can change which is lowest.", "r²SCAN can give a metal moments that are too large, or that the real one lacks, and can choose the wrong order."], "caution": "Some of these results are doubtful; see the notes after them.", "values": {"mean_surface_energy_J_per_m2": 0.78, "work_function_eV": [5.68, 3.16], "mean_tensile_surface_stress_averaged_over_directions_N_per_m": 0.1, "outer_atoms_move_out_from_slab_middle_A": [{"O": -0.11}, {"O": 0.03}], "moment_within_spheres_of_topmost_atoms_μB": [{"Fe": 2.63, "Ir": 0.64}, {"Fe": 3.1, "Ir": 0.55}], "their_moment_within_spheres_in_the_crystal_μB": [{"Fe": 3.16, "Ir": 0.57}, {"Fe": 3.16, "Ir": 0.57}]}, "structure": {"cell": {"a": 4.47, "b": 4.52, "c": 7.598, "alpha": 94.61, "beta": 90.35, "gamma": 91.75}, "sites": [["Ba", "1a", 0, 0, 0], ["Fe", "2i", 0.497, 0.483, 0.3152], ["Ir", "1b", 0, 0, 0.5], ["O", "2i", 0.209, 0.2316, 0.7007], ["O", "2i", 0.2104, 0.1857, 0.3114], ["O", "2i", 0.2944, 0.7042, 0.5004], ["O", "2i", 0.4858, 0.3826, 0.0583]], "relaxed_in": "r²SCAN", "starting_structure": "a calculated one from the Alexandria database", "slab": {"atoms": 48, "thickness_A": 15.1, "surface_cell": {"a": 4.52, "b": 8.94, "gamma": 88.2}}}, "ground_state": {"method": "r²SCAN", "program": "dft", "energy_above_hull_meV_per_atom": 151, "magnetic_order": "ferrimagnetic", "kind_of_order_is_decided_in_this_method": false}, "notes_on_the_results": {"notes": ["In r²SCAN+U (U = 2.5 eV on Fe) the crystal is a metal. Here it's relaxed and cut without the U, which our slabs keep only for closed shells, or for magnets with a clear gap. The slab's d or f electrons may still have settled in other orbitals than the crystal's, which isn't checked directly.", "Another cut of this face gives 0.39 J/m².", "The remaining notes are on the crystal's structure and ground state.", "The crystal's relaxation began in space group C2/m with 12 atoms in the primitive cell, and didn't keep that symmetry.", "The magnetic order is undecided, since the lowest states are too close to rank with confidence."]}, "run_times": {"this_property": ["The learned potential PET-OMat, first guess at the structure, which DFT may not use (24 atoms): 16 s on 4 vCPUs (Intel Xeon).", "The learned potential PET-OMat, screening and relaxations of candidate slabs, 4 runs: from 2.5 min (at most 96 atoms, 1 face) to 14 min (at most 96 atoms, 12 faces) on 16 vCPUs, summing to 24 min.", "r²SCAN relaxation in a fixed cell, 4 runs (spin-polarised, cell with vacuum): from 3.1 min (48 atoms, 40 k-points, 6 steps) to 5.1 min (96 atoms, 15 k-points, 8 steps) on 16 vCPUs (AMD EPYC), summing to 15 min.", "r²SCAN single point, 8 runs (spin-polarised): from 1.7 min (24 atoms, 756 k-points) to 7.5 min (96 atoms, 36 k-points, cell with vacuum) on 16 vCPUs, summing to 29 min.", "Together these used 18 vCPU-hours.", "These runs were for 4 cuts of its faces together."]}}